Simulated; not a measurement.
{"material": "amorphous SiO₂/largely crystalline HfO₂ with an oxide layer of 75% Gd and 25% Li", "family": "dipole layers between amorphous silica and largely crystalline hafnia", "design": {"dopant": "Gd", "codopant": "Li", "share": 25}, "added_cations_1e14_per_cm2": {"Gd": 5.44, "Li": 1.81}, "method": "Learned potentials made this structure. NEP89 quenched the two films, and PET-MAD relaxed them, and then, with every mass set to 25 u, melted the middle of the stack at 5000 K, held it at 3200 K for 4.5 ps, cooled it to 1400 K in 9 ps and then to 100 K, and relaxed it. r²SCAN in VASP at 420 eV (PAW, Γ point, dipole correction) then relaxed it for up to 12 steps, towards 0.12 eV/Å. Atoms tagged 0 stayed where the potentials put them, and those tagged 2 moved as one body. A threshold shift is the vacuum step of a blank, which is the same stack with a layer of HfO₂, less this stack's. The learned potential is poor for open 4f shells, so it melted Y in place of Gd, and only the DFT relaxation tells the two apart. There Gd is trivalent, with its 4f electrons held in the core, so their levels are left out of the gap. Our DFT code has no PAW file of Eu, Gd or Yb with 4f in the core, so VASP calculated these cells. The undoped ones are our DFT code's.", "check_against_measurements": "This method missed its check: for six elements, differences between mean shifts were 0.32 V off, where 0.25 was allowed and predicting no change gives 0.44. That supports a large change's direction, and not its size. The other quantities are unchecked. Measured with Gd alone, in other stacks: about −0.35 V from a cap of unknown dose, though +0.11 V without the gate's silicon overlayer (Caraveo-Frescas et al., Applied Physics Letters, 2012). No measured shift was compared for Li.", "limits": "There is no silicon channel, gate metal or fixed charge, and the layer was put at the interface by hand. The potentials have no explicit long-range electrostatics. PET-MAD's energies favour large dipoles more than r²SCAN's do, so it probably exaggerates differences between layers. The slab's free faces can set its gap. The melt's height is fixed by an assumed volume for each oxide, which the added thickness mostly repeats.", "note": "This is one small glass. Its step scatters from glass to glass by 0.6 to 1.2 V, depending on the layer, so only the mean of many is a prediction. A state's shares are of its weight inside VASP's PAW spheres, and another division would give other shares.", "zero_of_the_shifts": "The blank only adds HfO₂ to HfO₂, which should shift nothing, yet its vacuum step lies 0.26 ± 0.05 V from that of the stack with no layer, for an unknown cause. So the zero of these shifts is unsure by about that much, and those from the blank were mostly more negative than the measured ones.", "threshold_shift_of_all_cells_V": {"mean": -0.629, "standard_error": 0.085, "cells": 126, "mean_from_the_stack_with_no_layer": -0.366}, "r2SCAN": {"vacuum_step_hafnia_less_silica_eV": -0.514, "slab_gap_eV": 4.108, "highest_filled_state_shares": {"Si": 0.0, "O": 0.94, "Hf": 0.06, "Gd": 0.0, "Li": 0.0}, "lowest_empty_state_shares": {"Si": 0.02, "O": 0.15, "Hf": 0.21, "Gd": 0.62, "Li": 0.01}, "threshold_shift_V": -0.338, "largest_force_left_eV_per_angstrom": 0.133, "dopants": {"Gd": {"effective_coordination_number": 5.16, "oxygen_bond_angstrom": 2.317, "share_of_its_oxygens_on_Si": 0.33, "share_of_its_oxygens_on_Hf": 0.78}, "Li": {"effective_coordination_number": 3.66, "oxygen_bond_angstrom": 1.953, "share_of_its_oxygens_on_Si": 0.25, "share_of_its_oxygens_on_Hf": 0.75}}, "Si_O_Si_bridges": 44, "oxygens_on_one_Si": 9, "O_O_bonds": 0}, "structure_from_the_learned_potentials": {"cell_angstrom": [10.5, 10.5, 28.0], "elements": "Si O Si O O O O O O Si O O O O Si Si O Si O Si O O O O Si O Si Si O O Si O O Si Si Si O O O Si O Si O O O Si Si Si Si O O O O O O O O O O O Si Si O O Si O O Si O O O O O O O Hf Hf O O Hf O O O Hf O O Hf O Hf O O Hf O Hf O O Hf Hf O O Hf O O Hf O O O O Hf Hf Hf O O O O O Hf O Hf O O O O O O O O Hf Hf O O O Hf Hf Hf O O O O O O Hf Hf O O Gd O O Gd O O Gd O Gd Gd O Gd O O Li Li O", "tags": "000101000011010100011110011110011111011001010010000110010001110111100011112121111121212121212111112212112121222211122122222112111221221212221222111111111111111111", "positions_angstrom": [[9.522, 5.212, 6.272], [1.116, 10.161, 7.483], [8.882, 2.516, 6.265], [1.26, 10.112, 11.655], [2.77, 6.05, 5.44], [8.011, 2.896, 12.314], [8.828, 3.955, 5.488], [6.67, 3.954, 8.838], [2.35, 8.626, 5.558], [1.227, 9.735, 5.893], [0.374, 7.79, 12.468], [7.203, 6.496, 11.336], [7.623, 1.512, 5.998], [4.423, 8.418, 9.807], [9.323, 7.994, 6.212], [3.416, 4.482, 9.003], [2.025, 3.406, 5.177], [4.542, 7.228, 8.723], [2.175, 1.933, 7.228], [2.214, 0.717, 10.775], [8.162, 0.796, 10.735], [0.851, 1.347, 9.711], [2.121, 2.115, 11.699], [5.944, 7.46, 7.904], [6.15, 8.318, 6.524], [3.678, 10.494, 11.626], [6.995, 8.123, 11.534], [10.197, 7.972, 9.294], [2.944, 0.408, 9.316], [8.635, 5.38, 7.64], [1.447, 2.0, 5.771], [7.195, 8.954, 10.15], [5.977, 2.14, 10.735], [4.291, 4.314, 13.697], [8.706, 5.757, 11.104], [2.399, 3.745, 11.597], [1.71, 0.561, 5.05], [4.22, 3.119, 9.221], [5.501, 8.572, 12.105], [3.375, 7.465, 6.008], [9.518, 6.581, 5.43], [7.16, 1.674, 11.713], [7.717, 8.217, 6.104], [4.345, 5.768, 9.361], [3.365, 7.484, 7.633], [2.111, 4.739, 6.153], [1.365, 8.458, 11.436], [8.258, 4.146, 8.615], [6.875, 0.624, 7.164], [3.033, 4.495, 7.449], [9.944, 7.774, 7.718], [6.565, 1.006, 13.093], [1.155, 4.463, 15.569], [5.924, 9.937, 6.616], [8.842, 2.826, 7.863], [9.685, 9.437, 9.739], [4.935, 7.755, 5.553], [0.576, 4.932, 6.652], [10.242, 9.147, 5.524], [1.222, 8.003, 9.876], [8.24, 10.098, 9.625], [5.746, 2.68, 9.24], [5.98, 1.523, 8.157], [9.454, 6.851, 10.177], [4.143, 8.96, 11.29], [8.795, 4.429, 10.129], [3.883, 4.078, 12.131], [1.67, 0.915, 8.38], [10.326, 1.927, 5.893], [8.086, 10.448, 8.009], [2.215, 4.363, 10.098], [2.897, 8.087, 11.899], [8.246, 8.797, 18.189], [2.091, 8.002, 14.686], [1.576, 4.587, 22.946], [1.859, 10.424, 17.662], [8.581, 6.032, 21.416], [10.17, 4.094, 18.201], [7.945, 4.227, 15.567], [9.285, 8.122, 16.578], [8.967, 1.972, 14.343], [7.673, 6.579, 16.885], [6.824, 2.196, 20.94], [10.18, 2.13, 18.78], [1.57, 2.143, 22.883], [5.912, 4.257, 13.868], [3.325, 3.439, 22.522], [5.148, 1.407, 19.006], [6.826, 3.446, 22.526], [9.476, 7.074, 14.818], [5.079, 9.837, 22.942], [6.891, 1.582, 18.054], [10.323, 7.439, 20.925], [3.576, 7.303, 18.774], [8.52, 1.085, 19.31], [1.858, 6.027, 19.286], [9.785, 0.864, 15.762], [3.954, 7.365, 15.24], [6.829, 10.166, 21.129], [8.582, 9.844, 22.94], [8.265, 4.732, 17.593], [3.329, 4.91, 21.13], [0.06, 6.791, 17.364], [6.955, 7.46, 18.731], [10.326, 10.165, 21.118], [1.352, 0.984, 19.285], [3.324, 2.189, 20.934], [6.47, 1.419, 16.007], [5.079, 0.78, 21.42], [10.329, 8.693, 22.508], [1.577, 0.777, 21.407], [10.318, 2.193, 20.928], [0.73, 1.716, 17.037], [4.346, 9.333, 14.706], [5.963, 7.353, 14.817], [8.577, 2.151, 22.892], [5.079, 6.028, 21.419], [3.606, 5.736, 14.116], [3.33, 8.691, 22.512], [6.839, 7.444, 20.934], [3.333, 7.437, 20.93], [3.331, 10.162, 21.122], [5.073, 4.589, 22.95], [8.811, 1.993, 17.114], [6.695, 3.555, 18.157], [1.579, 7.396, 22.878], [2.762, 3.575, 17.605], [1.352, 5.276, 17.48], [7.087, 2.638, 14.552], [8.589, 7.4, 22.89], [6.828, 4.917, 21.136], [3.129, 6.495, 16.936], [8.577, 0.784, 21.414], [1.578, 6.023, 21.412], [2.193, 2.648, 15.806], [5.072, 2.146, 22.896], [5.21, 8.243, 18.132], [5.084, 7.397, 22.888], [8.578, 4.594, 22.947], [10.328, 4.91, 21.126], [4.996, 5.818, 19.31], [6.834, 8.694, 22.518], [10.324, 3.44, 22.518], [1.58, 9.837, 22.933], [8.242, 5.907, 19.26], [10.194, 2.69, 12.707], [3.68, 3.087, 14.57], [0.274, 9.671, 16.679], [0.858, 6.192, 13.926], [2.211, 8.757, 18.596], [9.209, 5.385, 12.595], [7.575, 6.018, 14.313], [7.846, 8.559, 12.816], [2.5, 10.093, 14.085], [6.47, 9.571, 14.326], [8.57, 9.727, 15.338], [4.342, 3.486, 19.128], [2.9, 0.666, 16.133], [0.936, 1.422, 14.415], [0.518, 7.646, 19.127], [9.486, 8.484, 13.502], [1.232, 4.313, 12.569]]}, "structure_after_r2SCAN": {"cell_angstrom": [10.5, 10.5, 28.0], "elements": "Si O Si O O O O O O Si O O O O Si Si O Si O Si O O O O Si O Si Si O O Si O O Si Si Si O O O Si O Si O O O Si Si Si Si O O O O O O O O O O O Si Si O O Si O O Si O O O O O O O Hf Hf O O Hf O O O Hf O O Hf O Hf O O Hf O Hf O O Hf Hf O O Hf O O Hf O O O O Hf Hf Hf O O O O O Hf O Hf O O O O O O O O Hf Hf O O O Hf Hf Hf O O O O O O Hf Hf O O Gd O O Gd O O Gd O Gd Gd O Gd O O Li Li O", "tags": "000101000011010100011110011110011111011001010010000110010001110111100011112121111121212121212111112212112121222211122122222112111221221212221222111111111111111111", "positions_angstrom": [[9.522, 5.212, 6.272], [1.116, 10.161, 7.483], [8.882, 2.516, 6.265], [1.429, 10.12, 11.598], [2.77, 6.05, 5.44], [8.055, 2.901, 12.257], [8.828, 3.955, 5.488], [6.67, 3.954, 8.838], [2.35, 8.626, 5.558], [1.227, 9.735, 5.893], [0.487, 7.802, 12.378], [7.473, 6.479, 11.462], [7.623, 1.512, 5.998], [4.462, 8.451, 9.746], [9.323, 7.994, 6.212], [3.453, 4.485, 8.985], [2.025, 3.406, 5.177], [4.542, 7.228, 8.723], [2.175, 1.933, 7.228], [2.387, 0.712, 10.74], [8.207, 0.791, 10.676], [0.92, 1.38, 9.738], [2.422, 2.113, 11.608], [5.944, 7.46, 7.904], [6.15, 8.318, 6.524], [3.855, 10.441, 11.574], [7.149, 8.104, 11.574], [10.289, 7.974, 9.272], [2.994, 0.392, 9.244], [8.635, 5.38, 7.64], [1.447, 2.0, 5.771], [7.294, 8.892, 10.148], [6.011, 2.116, 10.725], [4.631, 4.342, 13.53], [8.911, 5.709, 11.086], [2.66, 3.738, 11.558], [1.71, 0.561, 5.05], [4.234, 3.109, 9.205], [5.598, 8.363, 12.04], [3.375, 7.465, 6.008], [9.518, 6.581, 5.43], [7.221, 1.652, 11.67], [7.717, 8.217, 6.104], [4.388, 5.765, 9.349], [3.365, 7.484, 7.633], [2.111, 4.739, 6.153], [1.486, 8.475, 11.369], [8.258, 4.146, 8.615], [6.875, 0.624, 7.164], [3.033, 4.495, 7.449], [9.944, 7.774, 7.718], [6.705, 0.981, 13.065], [1.563, 4.464, 15.442], [5.924, 9.937, 6.616], [8.842, 2.826, 7.863], [9.754, 9.43, 9.727], [4.935, 7.755, 5.553], [0.576, 4.932, 6.652], [10.242, 9.147, 5.524], [1.331, 8.043, 9.8], [8.293, 10.067, 9.608], [5.757, 2.672, 9.243], [5.98, 1.523, 8.157], [9.627, 6.787, 10.127], [4.283, 8.893, 11.265], [8.866, 4.387, 10.101], [4.174, 4.118, 11.969], [1.67, 0.915, 8.38], [10.326, 1.927, 5.893], [8.086, 10.448, 8.009], [2.278, 4.388, 10.099], [3.004, 8.052, 11.848], [8.719, 8.663, 17.982], [2.41, 8.018, 14.585], [2.216, 4.513, 22.682], [2.362, 10.407, 17.426], [9.221, 5.958, 21.152], [10.762, 4.092, 18.031], [8.342, 4.142, 15.364], [9.832, 8.139, 16.423], [9.265, 1.921, 14.143], [8.162, 6.389, 16.685], [7.464, 2.122, 20.676], [10.784, 2.144, 18.591], [2.209, 2.07, 22.62], [6.233, 4.281, 13.783], [3.965, 3.366, 22.259], [5.741, 1.289, 18.844], [7.466, 3.372, 22.263], [9.822, 7.088, 14.686], [5.719, 9.764, 22.679], [7.479, 1.518, 17.948], [10.963, 7.365, 20.662], [4.16, 7.286, 18.543], [9.18, 0.991, 19.045], [2.463, 6.0, 19.074], [10.198, 0.931, 15.591], [4.313, 7.387, 15.068], [7.469, 10.092, 20.866], [9.222, 9.77, 22.677], [8.8, 4.541, 17.382], [3.969, 4.836, 20.867], [0.665, 6.837, 17.131], [7.459, 7.254, 18.466], [10.965, 10.092, 20.855], [1.971, 0.971, 19.05], [3.964, 2.115, 20.671], [7.017, 1.273, 15.899], [5.719, 0.707, 21.157], [10.969, 8.619, 22.245], [2.217, 0.704, 21.144], [10.958, 2.119, 20.665], [1.187, 1.682, 16.852], [4.657, 9.339, 14.574], [6.317, 7.413, 14.861], [9.217, 2.077, 22.628], [5.719, 5.955, 21.156], [3.975, 5.774, 13.938], [3.97, 8.618, 22.249], [7.479, 7.37, 20.67], [3.972, 7.364, 20.666], [3.971, 10.088, 20.858], [5.713, 4.516, 22.687], [9.306, 2.218, 16.959], [7.166, 3.476, 17.977], [2.218, 7.322, 22.615], [3.232, 3.541, 17.39], [1.873, 5.271, 17.305], [7.41, 2.628, 14.42], [9.228, 7.326, 22.627], [7.468, 4.843, 20.873], [3.641, 6.454, 16.744], [9.217, 0.711, 21.15], [2.218, 5.95, 21.148], [2.568, 2.663, 15.606], [5.712, 2.073, 22.633], [5.773, 8.197, 17.874], [5.724, 7.323, 22.625], [9.218, 4.521, 22.684], [10.968, 4.837, 20.863], [5.642, 5.825, 19.051], [7.474, 8.62, 22.255], [10.964, 3.366, 22.255], [2.22, 9.764, 22.67], [8.833, 5.76, 19.006], [10.314, 2.836, 12.452], [4.029, 3.09, 14.362], [0.734, 9.711, 16.505], [1.214, 6.228, 13.853], [2.817, 8.743, 18.315], [9.537, 5.194, 12.486], [7.885, 6.036, 14.296], [7.997, 8.672, 12.798], [2.797, 10.12, 13.932], [6.815, 9.68, 14.499], [9.087, 9.736, 15.199], [4.891, 3.425, 18.872], [3.347, 0.72, 15.916], [1.265, 1.467, 14.298], [1.16, 7.643, 18.895], [9.684, 8.596, 13.471], [1.546, 4.287, 12.58]]}, "run_times": ["melt and quench of 2 cells with the learned potential PET-MAD, 64 runs (162 atoms): 2,185 to 7,418 s each on 4 vCPUs (AMD EPYC, Intel Xeon).", "r²SCAN relaxation in VASP, 126 runs (162 atoms): 1,263 to 5,955 s each on 16 vCPUs (AMD EPYC, Intel Xeon).", "HSE06 single point in VASP, 4 runs (162 atoms): 1,555 to 2,656 s each on 16 vCPUs (AMD EPYC)."]}